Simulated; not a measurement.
{"step": "Si3H8* → SiH3SiHSiH3* + H*", "face": "CoSi₂(110)", "about": "Part of a network of reactions for the thermal atomic layer deposition of CoSi2 on itself. The slab was cut from the crystal at rev-vdW-DF2's lattice (a = 5.349 Å), and is 7.6 Å thick, with its lowest 60% of atoms held and Co and Si outermost. In rev-vdW-DF2 its surface energy is 16% above that of the lowest face that was tried, (111), at chemical potentials midway between those of the film's equilibria with its two neighbouring solids. In rev-vdW-DF2's tests of this slab with Cl, CO and an adatom, a finer k-mesh than the energies' moved an energy of adsorption by up to 0.03 eV (1.8%), a wider cell (where the site was the same) by 0.02 eV (1.3%), and more held layers by 0.03 eV (1.8%), where the percentages are of those energies' mean size.", "method": "Plane-wave PAW DFT in our DFT code. rev-vdW-DF2 made the structures and vibrations, from starts that learned potentials proposed, and r²SCAN+rVV10, optB88-vdW and RPBE are single points on those structures. optB88-vdW is close kin to rev-vdW-DF2, so their agreement shows little, and RPBE has no dispersion, so it binds large fragments too weakly. A star marks what is adsorbed. Each fragment is alone in its cell on a clean face, where a film that grows is crowded and rough. Energies are electronic, with no zero-point energy unless they say so. The slab is Co30Si60, with its lowest 54 atoms held, in a cell of 1.21 nm² by 27.5 Å, with a dipole correction. Its k-mesh is 2×2 shifted for structures and 3×3 shifted for energies, which are extrapolated from a Gaussian smearing of 0.2 eV. Each energy had a search for lower electronic states. rev-vdW-DF2's also tested for a magnet, and the other methods have spin only where it found one. Wavenumbers are with the slab held still, so by the reduced mass the stretch of a bond to one of its atoms is too low, by up to about half where that atom is much the lighter. Reactants and products are each at their lowest found, and apart, from runs that aren't among those timed here. For a metal complex that any cycle doses, a whole silane, H2, O2, O3 and N2O, that is only among the forms in which it lands from the gas. Free molecules and solids were relaxed in rev-vdW-DF2 too, in cells and meshes of their own, and each method has one cutoff for them and the slab. Atoms count as bonded within 1.22 times the sum of their covalent radii plus 0.1 Å, and hollows of different stacking aren't told apart.", "search": "The learned potential PET-MAD began 18 scans and 40 guesses with the bonds half made, and refined the lowest. Another learned potential climbed from 32 copies of the lowest tops. DFT tried 2 of the lowest paths, and a lower one may exist. Moves between sites and conformers are taken to be faster than the step. One calculator jumped between all these structures, which is the likely cause of any warning on its trajectory's energy.", "known_errors": ["Against 15 barriers of small molecules on Ru, Rh, Ir and NiAl, derived from measurements (three are those of functionals that match molecular beams, one of them RPBE), the mean absolute error was 0.41 eV (46% of the mean size) in rev-vdW-DF2, 0.50 (55%) in r²SCAN+rVV10, 0.35 (39%) in optB88-vdW and 0.16 (18%) in RPBE. On average rev-vdW-DF2 put the 7 from the gas 0.56 eV (77%) too low, the 5 splittings on the surface 0.29 eV (31%) too low and the 3 recombinations 0.28 eV (22%) too high. In rev-vdW-DF2, 29 differences between them of over 0.2 eV (0.87 on average) were 58% off, and 86% had the right sign. So rev-vdW-DF2 missed our pass mark (0.2 eV and 25%, with differences under 50% off and 85% right in sign). RPBE met it. Trends between faces are barely tested. No measured case had a halogen, a precursor or a large ligand, or was on Mo or a silicide.", "A random 162 steps were searched again on PET-MAD alone, about three times as hard and from another seed. In rev-vdW-DF2 its top was over 0.1 eV lower (about 14% of a typical barrier) in 24, and that much higher in 11. Only 10 of the lower ones were converged saddles that lead to the products, and those were at most 0.5 eV lower.", "As a test of the program alone, VASP made r²SCAN+rVV10 single points on the same structures for 1099 steps of smaller fragments without spin. Its barriers differed from our DFT code's by a mean 0.004 eV (0.6% of their mean size), and by at most 0.03."], "outcome": "On the lowest proposed path DFT couldn't converge this step's saddle, so the barrier is only an estimate, which may be too high or too low. The top is no stationary point: DFT relaxed it with its reacting coordinates held where PET-MAD's path was highest, and with springs on any other bond within the adsorbate that was about to part. Its distances from the slab were held too, as a first relaxation slid away from that point or was otherwise unsound. ", "in_rev-vdW-DF2": {"apart": {"H*": "H to 1 Co and 1 Si", "SiH3SiHSiH3*": "Si to 1 Co and 1 Si; H to 1 Si; Si to 1 Co and 2 Si (×2); H to 1 Co"}, "at_the_top": {"bonds_to_the_slab_Å": "none, and the nearest contact is 3.24 Å", "own_bonds_Å": {"Si1–H2": 1.49, "Si1–H3": 1.49, "Si1–H4": 1.5, "Si1–Si5": 2.34, "Si5–H6": 1.5, "Si5–H7": 1.49, "Si5–Si8": 2.35, "Si8–H9": 1.5, "Si8–H10": 1.5, "Si8–H11": 1.5}, "bader_charge_e": -0.03, "bader_charges_e": {"Si1": 1.95, "Si5": 1.28, "Si8": 1.92}, "work_function_eV": {"clean": 5.09, "with_it": 4.95}, "largest_move_of_a_slab_atom_Å": 0.11, "wavenumbers_cm-1": "20i 25 27 32 36 48 93 104 116 301 377 404 419 447 551 575 675 684 830 856 892 903 910 919 923 2123 2131 2135 2141 2142 2152 2159 2166", "structure_Å": "Si1 0.00 0.00 5.44; H2 0.88 -0.03 6.65; H3 -0.76 1.29 5.43; H4 0.86 -0.06 4.22; Si5 -1.50 -1.80 5.43; H6 -0.74 -3.09 5.45; H7 -2.37 -1.75 6.64; Si8 -2.80 -1.72 3.48; H9 -3.53 -0.41 3.37; H10 -1.88 -1.83 2.31; H11 -3.81 -2.83 3.41"}}, "notes": ["Si3H8* has no energy, as it relaxed to SiH3SiHSiH2* + 2 H*."], "doubts": ["Some of these results are doubtful; see the notes after them."], "notes_on_the_results": {"doubts": ["On PET-MAD the molecule broke as it landed in 109 of 112 tries, so it probably also has a faster way to split than this one."]}, "run_times": ["a search for a fragment's poses with the learned potential PET-MAD (101 atoms): 1,383 s on 16 vCPUs (AMD EPYC).", "a search for a step's saddles with the learned potential PET-MAD (101 atoms): 3,393 s on 16 vCPUs (Intel Xeon).", "rev-vdW-DF2 search for a saddle and its ends in our DFT code, with the learned potential PET-MAD choosing the steps (101 atoms): 3,556 s on 16 vCPUs (AMD EPYC).", "rev-vdW-DF2 relaxation of a slab in our DFT code (90 atoms): 25 s on 16 vCPUs (AMD EPYC).", "rev-vdW-DF2 single point on a slab in our DFT code, with a search for lower electronic states, 3 runs (90 to 101 atoms): 54 to 926 s each on 16 vCPUs (Intel Xeon).", "r²SCAN+rVV10 single point on a slab in our DFT code, with a search for lower electronic states, 2 runs (90 to 101 atoms): 262 to 532 s each on 16 vCPUs (Intel Xeon).", "optB88-vdW single point on a slab in our DFT code, with a search for lower electronic states, 2 runs (90 to 101 atoms): 86 to 115 s each on 16 vCPUs (AMD EPYC, Intel Xeon).", "RPBE single point on a slab in our DFT code, with a search for lower electronic states, 2 runs (90 to 101 atoms): 42 to 65 s each on 16 vCPUs (AMD EPYC).", "searches for saddles and their ends with a learned potential, and not DFT (101 atoms): 24 s on one shared H100.", "rev-vdW-DF2 relaxation of a held top in our DFT code, with the learned potential PET-MAD choosing the steps (101 atoms): 89 s on 16 vCPUs (AMD EPYC).", "rev-vdW-DF2 force constants of an adsorbate by finite differences in our DFT code, 2 runs (101 atoms): 408 to 992 s each on 16 vCPUs (AMD EPYC, Intel Xeon)."]}